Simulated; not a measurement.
{"formula": "BaAlNpO6", "space_group": "P312", "property": "refractive index and optical absorption", "method": {"name": "r²SCAN with spin–orbit coupling, by independent particles, with the shift that would give HSE06's gap without the coupling, and without excitons, local fields or phonons", "program": "dft", "known_error": "In our tests it missed 15 measured gaps of compounds of Tl, Pb or Bi by 0.4 eV on average, mostly too low, and eight refractive indices were 4% too high."}, "notes": ["Each transition is smeared by 0.1 eV, which limits how well an onset is placed.", "The remaining notes are on the crystal's structure and ground state.", "Where empty 5f levels set the gap, that in r²SCAN can be far narrower than a hybrid functional's, and we haven't tested it against measurement.", "With spin–orbit coupling a gap in r²SCAN is usually too narrow, so it needn't be nearer the real one than the gap without."], "caution": "Some of these results are doubtful; see the notes after them.", "structure": {"cell": {"a": 5.257, "c": 5.779}, "sites": [["Ba", "1a", 0, 0, 0], ["Al", "1d", "1/3", "2/3", 0.5], ["Np", "1f", "2/3", "1/3", 0.5], ["O", "6l", 0.0134, 0.3881, 0.6878]], "relaxed_in": "r²SCAN", "starting_structure": "a calculated one from the Alexandria database"}, "values": {"refractive_index_at_long_wavelengths": 2.0, "electronic_permittivity": 4.01, "refractive_index_at_589_nm": 2.09, "refractive_index_at_589_nm_by_polarisation": {"across c": 2.14, "along c": 1.99}, "birefringence_at_long_wavelengths": 0.123, "birefringence_at_589_nm": 0.151, "abbe_number": null, "onset_of_direct_absorption_at_1_per_μm_eV": 2.67, "onset_above_band_gap_eV": 0.14, "onset_of_direct_absorption_at_10_per_μm_eV": 3.72, "direct_absorption_at_589_nm_per_μm": 0, "efficiency_of_an_ideal_solar_cell_0.5_μm_thick_by_direct_absorption_percent": 8.7}, "ground_state": {"method": "r²SCAN", "program": "dft", "energy_above_hull_meV_per_atom": 142, "magnetic_order": "none"}, "notes_on_the_results": {"notes": ["Every transition is moved up by 1.58 eV, which without the coupling would make the least direct gap 2.95 eV, as in HSE06. The coupling narrows r²SCAN's least direct gap by 0.36 eV, to 1.01 eV, which the shift makes 2.59 eV. It narrows r²SCAN's band gap by 0.34 eV, and the same change turns the 2.88 eV in HSE06 into 2.53 eV.", "The polarisations' onsets lie close together: their spread, from where one reaches 1 per μm to where all do, is 0.01 eV.", "Up to 10 eV, the mean ε₂, smoothed by 0.1 eV, has 6 peaks, of which the lowest in energy and the most prominent are 0.47 at 2.9 eV, 2.0 at 3.9 eV, 4.4 at 5.0 eV and 4.0 at 7.4 eV.", "The mean index rises by 0.1043 from 656 to 486 nm, for an Abbe number of 10.4, which doesn't count, since the crystal absorbs at or near those wavelengths.", "Sunlight (AM1.5G) offers 5.8 mA/cm² above the band gap of 2.53 eV, of which a film 500 nm thick on a mirror, with no reflection at its front, absorbs 4.3 by direct transitions. With only the radiative loss of a perfect absorber with that gap, a film's efficiency would be 8.7%. That is as uncertain as the absorption near the edge.", "Without the coupling, by the same functional and shift, absorption would reach 1 per μm at 2.97 eV, which is 0.09 eV above its band gap of 2.88 eV; the index at 589 nm would be 2.09; the Abbe number would be 15.0; a film's efficiency would be 4.1%.", "With an empty 5f shell, the real absorption can begin far under HSE06's gap. UO₃'s begins about 1 eV under it (Wei et al., Chem. Sci. 16, 6744, 2025), and uranyl salts absorb from 2.5 eV (Skrodzki et al., Sci. Rep. 8, 11629, 2018), though our HSE06 gives UO₂F₂ a gap of 5.0 eV. The shift exceeds the unshifted direct gap with the coupling, so the strength of the absorption near the edge is uncertain. r²SCAN misplaces the f levels of Np, so the transitions from or to them are unreliable."]}, "run_times": {"this_property": ["r²SCAN single point (9 atoms, 81 k-points): 7 s on 4 vCPUs (Intel Xeon).", "HSE06 single point with band energies (9 atoms, 5×5×5 k-mesh, bands at 4 k-points): 63 s on 16 vCPUs (Intel Xeon).", "r²SCAN+SOC single point with band energies (9 atoms, 81 k-points, with a search for the band edges over many further k-points): 41 s on 16 vCPUs (Intel Xeon).", "r²SCAN+SOC single point with independent-particle optics (9 atoms, 294 k-points, 18,816-point k-mesh for the optics, 94 empty bands): 30 min on 32 vCPUs (Intel Xeon).", "r²SCAN single point with independent-particle optics (9 atoms, 294 k-points, 18,816-point k-mesh for the optics, 47 empty bands): 7.9 min on 16 vCPUs (Intel Xeon).", "r²SCAN single point with independent-particle optics (9 atoms, 150 k-points, 47 empty bands, k·p interpolation between the k-points): 16 min on 4 vCPUs (Intel Xeon).", "Together these used 20 vCPU-hours."]}}